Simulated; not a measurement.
{"formula": "AgSnSeF", "space_group": "P4/nmm", "property": "large polarons", "method": {"name": "r²SCAN, by Fröhlich's model and Feynman's solution of it, from the band masses, the Born charges and the vibrations at Γ", "program": "dft", "known_error": "In our tests on six simple semiconductors and halides, the electrons' coupling lay within 20% of the value that follows from measurements in five (listed by Devreese, arXiv:cond-mat/0004497) and was half of it in CuCl (whose measured phonon we took from memory), and holes, edges of d or f bands and compounds of Pb, Bi or Po weren't tested."}, "notes": ["The values leave out spin–orbit coupling.", "The remaining notes are on the crystal's structure and ground state.", "r²SCAN puts Cu's and Ag's filled d levels too high, so such a compound's gap is typically 0.6 to 1.1 eV too narrow, and can close."], "caution": "Some of these results are doubtful; see the notes after them.", "structure": {"origin_choice": 2, "cell": {"a": 4.059, "c": 9.476}, "sites": [["Ag", "2a", 0.75, 0.25, 0], ["Sn", "2c", 0.25, 0.25, 0.3452], ["Se", "2c", 0.25, 0.25, 0.7984], ["F", "2b", 0.75, 0.25, 0.5]], "relaxed_in": "r²SCAN", "starting_structure": "a calculated one from the Open Quantum Materials Database"}, "values": {"electron_frohlich_coupling": null, "electron_polaron_binding_meV": null, "electron_polaron_mass_m_e": null, "hole_frohlich_coupling": null, "hole_polaron_binding_meV": null, "hole_polaron_mass_m_e": null, "mean_longitudinal_polar_phonon_meV": null}, "ground_state": {"method": "r²SCAN", "program": "dft", "energy_above_hull_meV_per_atom": 88, "magnetic_order": "none"}, "notes_on_the_results": {"notes": ["A vibration at Γ is imaginary, at 97i cm⁻¹, so the crystal would distort. That vibration's kinetic energy is 40% Sn, 31% F and 28% Se. The model can't be solved with that vibration. ε∞, which doesn't depend on the vibrations, is 10.39."]}, "run_times": {"this_property": ["r²SCAN DFPT Γ-point phonons, permittivity and Born charges with their ground state (8 atoms, 100 k-points, further k-points of its own for the field's response): 28 s on 16 vCPUs (Intel Xeon).", "r²SCAN single point with band energies, 5 runs (8 atoms, 64 k-points): from 7 s (bands at 8 k-points) to 19 s (bands at 189 k-points) on 4 vCPUs (Intel Xeon), summing to 54 s.", "Together these used 11 vCPU-minutes."]}}